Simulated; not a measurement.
{"formula": "Ca2RhPt2", "space_group": "Immm", "property": "relaxed structure and formation energy", "method": {"name": "r²SCAN", "program": "our DFT code", "known_error": "On alloys and other crystals with few anions or none in our tests, it missed measured formation enthalpies by 0.05 eV per atom and volumes by 1.5% on average. Its competing phases and elements may have used any of our builds. Put on one zero, their energies agreed within 0.13 meV per atom in nine of ten, but about one magnetic run in fifty ended in another state."}, "notes": ["A learned potential took the relaxation's first steps, and DFT finished it. No distortion of lower symmetry was looked for, except any that an order of spins or orbitals brings, so the crystal may be unstable against one.", "The values with spin–orbit coupling rest on a further run, with no atom moved. All the others leave it out. In our tests on six compounds, our DFT code and VASP differed by 0.01 eV per atom on average in the coupling's effect on the formation energy.", "The hull is built from a list of measured and predicted phases of these elements, in the same method. Most of those were relaxed by a learned potential and then loosely by DFT, which in a few left the potential's cell as it was.", "In our tests the cohesive energies of 22 transition metals missed by 0.4 eV per atom on average, and a compound carries its elements' errors in proportion.", "The states at the Fermi level are averaged over about 0.1 eV.", "The formation energy is relative to fcc Ca, fcc Rh and fcc Pt.", "Our list of phases has no other structure of this formula, so none was compared."], "values": {"formation_energy_eV_per_atom": -0.812, "energy_above_hull_meV_per_atom": 48, "cohesive_energy_eV_per_atom": 5.01, "band_gap_eV": 0.0, "states_at_fermi_level_per_eV_per_atom": 0.33, "unenhanced_sommerfeld_coefficient_mJ_per_K2_per_mol_of_atoms": 0.77, "density_g_per_cm3": 9.21, "volume_Å3_per_atom": 20.67, "magnetic_order": "none", "formation_energy_with_spin_orbit_eV_per_atom": -0.786, "band_gap_with_spin_orbit_eV": 0.0, "states_at_fermi_level_with_spin_orbit_per_eV_per_atom": 0.39, "dimensions_of_bonding": 3, "is_polar": false, "nearest_neighbours_Å": {"Pt–Pt": 2.6, "Rh–Pt": 2.62, "Ca–Pt": 2.95}, "neighbours": {"Ca": "6 Pt (2 at 2.95 and 4 at 3.11 Å), 4 Rh (2 at 3.15 and 2 at 3.46 Å) and 5 Ca (1 at 3.42 and 4 at 3.59 Å)", "Rh": "4 Pt at 2.62 Å and 8 Ca (4 at 3.15 and 4 at 3.46 Å) [distorted icosahedron]", "Pt": "2 Pt at 2.60 and 2.69 Å, 2 Rh at 2.62 Å and 6 Ca (2 at 2.95 and 4 at 3.11 Å)"}, "lowest_mixture_of_other_formulas": [{"formula": "CaRhPt", "space_group": "Imma", "share_of_atoms": 0.6, "formation_energy_eV_per_atom": -0.786, "structure_is_from": "Alexandria"}, {"formula": "CaPt", "space_group": "P6_3/mmc", "share_of_atoms": 0.4, "formation_energy_eV_per_atom": -0.971, "structure_is_by_analogy": true}], "energy_above_that_mixture_meV_per_atom": 48}, "structure": {"cell": {"a": 4.504, "b": 5.294, "c": 8.667}, "sites": [["Ca", "4i", 0, 0, 0.3025], ["Rh", "2b", 0, 0.5, 0.5], ["Pt", "4g", 0, 0.2545, 0]], "relaxed_in": "r²SCAN", "before_relaxation": {"source": "a calculated one from the Alexandria database", "space_group": "Immm", "cell": {"a": 4.542, "b": 5.34, "c": 8.717}, "sites": [["Ca", "4i", 0, 0, 0.3021], ["Rh", "2b", 0, 0.5, 0.5], ["Pt", "4g", 0, 0.2553, 0]]}}, "notes_on_the_results": {"notes": ["No lower state came from starting with parallel or opposed spins."]}, "run_times": {"relaxation_and_ground_state": ["The learned potential PET-MAD, first guess at the structure, which DFT may not use (5 atoms): 15 s on 4 vCPUs (AMD EPYC).", "Our DFT code, r²SCAN single point, 9 runs: from 7 s (5 atoms, 300 k-points, light settings) to 18 s (10 atoms, 150 k-points, spin-polarised, light settings) on 4 vCPUs (AMD EPYC), summing to 98 s.", "Our DFT code, r²SCAN single point, 3 runs (10 atoms, 192 k-points, spin-polarised, light settings): 11 to 15 s each on 16 vCPUs (AMD EPYC), summing to 38 s.", "Our DFT code, r²SCAN relaxation (5 atoms, 432 k-points, 6 steps): 18 s on 4 vCPUs (AMD EPYC).", "Our DFT code, r²SCAN single point with band energies (5 atoms, 480 k-points, bands at 348 k-points): 15 s on 4 vCPUs (AMD EPYC).", "Our DFT code, r²SCAN single point with density of states (5 atoms, 245 k-points, 1,960-point k-mesh for the density of states): 22 s on 4 vCPUs (AMD EPYC).", "Our DFT code, r²SCAN+SOC single point with density of states (5 atoms, 245 k-points, 1,960-point k-mesh for the density of states): 18 s on 16 vCPUs (AMD EPYC).", "Together these used 26 vCPU-minutes."]}}